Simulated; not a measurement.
{"material": "amorphous SiO₂/largely crystalline HfO₂ with an oxide layer of 50% Al and 50% Ba", "family": "dipole layers between amorphous silica and largely crystalline hafnia", "design": {"dopant": "Ba", "codopant": "Al", "share": 50}, "added_cations_1e14_per_cm2": {"Al": 3.63, "Ba": 3.63}, "method": "Learned potentials made this structure. NEP89 quenched the two films, and PET-MAD relaxed them, and then, with every mass set to 25 u, melted the middle of the stack at 5000 K, held it at 3200 K for 4.5 ps, cooled it to 1400 K in 9 ps and then to 100 K, and relaxed it. r²SCAN at 500 eV (PAW, Γ point, dipole correction) then relaxed it for up to 12 steps, towards 0.12 eV/Å. Atoms tagged 0 stayed where the potentials put them, and those tagged 2 moved as one body. The undoped stacks' and crystalline oxides' values were calculated beforehand in the DFT code, with the same PAW files. A threshold shift is the vacuum step of a blank, which is the same stack with a layer of HfO₂, less this stack's.", "check_against_measurements": "This method missed its check: for six elements, differences between mean shifts were 0.32 V off, where 0.25 was allowed and predicting no change gives 0.44. That supports a large change's direction, and not its size. The other quantities are unchecked. Measured with Al alone, in other stacks: +40 mV for each 10¹⁴/cm² (Suarez-Segovia et al., IEEE Electron Device Letters), and +0.12 V for 0.56 nm of its oxide (Zheng et al., IEEE Transactions on Electron Devices, 2022). No measured shift was compared for Ba.", "limits": "There is no silicon channel, gate metal or fixed charge, and the layer was put at the interface by hand. The potentials have no explicit long-range electrostatics. PET-MAD's energies favour large dipoles more than r²SCAN's do, so it probably exaggerates differences between layers. The slab's free faces can set its gap. The melt's height is fixed by an assumed volume for each oxide, which the added thickness mostly repeats.", "note": "This is one small glass. Its step scatters from glass to glass by 0.6 to 1.2 V, depending on the layer, so only the mean of many is a prediction. A state's shares are as the DFT code divides it among the atoms, and another division would give other shares.", "zero_of_the_shifts": "The blank only adds HfO₂ to HfO₂, which should shift nothing, yet its vacuum step lies 0.26 ± 0.05 V from that of the stack with no layer, for an unknown cause. So the zero of these shifts is unsure by about that much, and those from the blank were mostly more negative than the measured ones.", "threshold_shift_of_all_cells_V": {"mean": -0.695, "standard_error": 0.081, "cells": 128, "mean_from_the_stack_with_no_layer": -0.43}, "r2SCAN": {"vacuum_step_hafnia_less_silica_eV": -0.873, "slab_gap_eV": 3.905, "highest_filled_state_shares": {"O": 0.94, "Si": 0.03, "Hf": 0.01, "Ba": 0.02, "Al": 0.0}, "lowest_empty_state_shares": {"O": 0.39, "Si": 0.0, "Hf": 0.61, "Ba": 0.0, "Al": 0.0}, "threshold_shift_V": -0.043, "largest_force_left_eV_per_angstrom": 0.077, "dopants": {"Al": {"effective_coordination_number": 3.93, "oxygen_bond_angstrom": 1.751, "share_of_its_oxygens_on_Si": 0.53, "share_of_its_oxygens_on_Hf": 0.47}, "Ba": {"effective_coordination_number": 5.44, "oxygen_bond_angstrom": 2.68, "share_of_its_oxygens_on_Si": 0.84, "share_of_its_oxygens_on_Hf": 0.16}}, "Si_O_Si_bridges": 40, "oxygens_on_one_Si": 16, "O_O_bonds": 0}, "structure_from_the_learned_potentials": {"cell_angstrom": [10.5, 10.5, 30.0], "elements": "O O O O O O O O O O Si O O Si O Si O Si Si Si O O Si O Si Si O O O O O O O O O Si Si Si Si O O O O Si Si Si Si O O O O O O Si O Si Si Si O Si Si O O O Si O O O O O O O O O Hf O O Hf O O O O Hf Hf O Hf Hf O O O O O O O Hf Hf Hf O O O Hf O O O O Hf O O O O O Hf Hf O O O O Hf O O O Hf Hf O O Hf Hf O O O Hf O Hf O O Hf Hf O Hf O Hf O O O O Ba O O Ba Ba O Al O Al Al O O O O Al Ba O", "tags": "111111010110011001101100110001111110100000001100101011010100010101000000212212122222111121121111122112211112221212222211212122112222211111212211111111111111111111", "positions_angstrom": [[0.987, 7.069, 12.292], [6.002, 5.692, 13.399], [9.65, 9.93, 11.338], [1.397, 0.466, 10.352], [9.97, 4.902, 11.454], [9.574, 5.999, 13.782], [4.453, 9.65, 7.214], [8.861, 1.05, 13.188], [8.537, 1.467, 6.765], [8.852, 6.987, 11.278], [4.909, 5.104, 12.445], [7.376, 3.233, 5.452], [0.946, 4.693, 7.454], [3.923, 2.894, 12.879], [5.743, 0.169, 11.053], [6.876, 3.673, 9.376], [5.668, 2.308, 6.977], [4.412, 2.241, 16.01], [1.604, 2.082, 10.796], [7.638, 4.477, 6.493], [7.529, 4.697, 10.447], [6.989, 2.121, 9.852], [7.037, 1.801, 6.238], [3.736, 7.984, 9.273], [9.706, 3.457, 16.03], [10.418, 10.292, 9.977], [4.227, 7.091, 6.866], [0.634, 2.072, 7.046], [2.06, 8.692, 7.347], [9.563, 9.121, 13.936], [5.311, 3.458, 12.135], [4.455, 6.004, 11.127], [7.355, 9.36, 12.658], [0.464, 2.342, 11.875], [0.979, 0.327, 14.006], [10.15, 5.696, 7.478], [0.295, 9.664, 14.916], [1.544, 3.213, 7.783], [5.978, 0.838, 9.624], [6.539, 0.26, 5.86], [0.088, 8.867, 9.18], [5.784, 6.479, 8.843], [7.687, 3.846, 7.991], [4.573, 2.698, 8.103], [5.9, 9.286, 11.94], [4.957, 7.132, 10.061], [0.469, 8.68, 7.598], [9.09, 5.178, 6.353], [5.964, 8.135, 10.781], [5.279, 3.87, 9.018], [4.698, 9.048, 12.916], [10.352, 9.984, 6.822], [3.004, 2.167, 11.712], [8.815, 10.0, 12.76], [9.738, 0.863, 8.952], [10.053, 6.389, 12.317], [5.798, 6.813, 7.236], [8.913, 5.591, 10.429], [4.536, 1.378, 9.059], [9.944, 0.983, 7.352], [3.575, 8.362, 7.684], [1.338, 8.422, 15.258], [6.461, 5.6, 6.406], [10.273, 2.903, 14.595], [6.073, 9.755, 7.077], [4.145, 2.103, 14.292], [9.519, 5.755, 8.971], [6.605, 8.215, 6.925], [3.15, 3.108, 7.442], [6.627, 10.364, 8.493], [1.504, 2.949, 9.371], [10.481, 7.232, 7.081], [4.621, 1.42, 22.73], [4.605, 7.771, 18.957], [1.118, 8.141, 24.12], [1.116, 9.395, 22.537], [7.924, 7.797, 18.818], [6.367, 5.556, 23.02], [1.941, 3.281, 18.567], [1.121, 6.669, 22.732], [6.367, 4.182, 24.49], [8.115, 9.397, 22.537], [9.868, 5.558, 23.02], [4.62, 2.889, 24.122], [4.578, 10.495, 18.8], [1.177, 4.0, 20.43], [9.608, 1.312, 18.887], [9.871, 5.293, 20.9], [8.118, 6.672, 22.73], [8.124, 5.285, 18.925], [2.791, 2.747, 20.763], [1.121, 4.144, 22.54], [6.352, 7.988, 20.728], [6.367, 0.057, 20.797], [2.879, 6.819, 19.258], [1.14, 9.449, 20.348], [2.963, 1.45, 18.963], [2.87, 1.742, 24.547], [2.868, 4.183, 24.498], [1.065, 0.54, 18.982], [8.251, 3.985, 20.42], [9.863, 1.743, 24.547], [2.87, 6.993, 24.548], [6.345, 5.007, 20.806], [9.974, 8.136, 20.326], [6.338, 6.561, 19.161], [3.241, 1.589, 16.918], [6.368, 9.433, 24.495], [8.119, 1.425, 22.721], [4.618, 6.672, 22.728], [2.91, 0.104, 20.808], [9.866, 0.307, 23.021], [4.432, 3.943, 20.493], [6.367, 6.991, 24.547], [9.868, 6.993, 24.546], [4.624, 9.396, 22.535], [4.615, 4.144, 22.539], [2.868, 0.307, 23.02], [2.771, 8.108, 20.75], [10.04, 2.84, 20.189], [1.117, 1.42, 22.737], [4.645, 9.242, 20.422], [4.62, 8.141, 24.12], [9.772, 0.088, 20.827], [2.868, 9.434, 24.489], [8.118, 2.891, 24.116], [6.257, 1.134, 18.522], [7.661, 2.406, 19.376], [8.118, 4.149, 22.534], [6.373, 1.74, 24.544], [8.117, 8.142, 24.121], [9.867, 4.185, 24.491], [6.37, 0.304, 23.019], [2.86, 5.365, 20.873], [9.661, 2.332, 17.219], [9.65, 6.638, 19.035], [8.038, 9.224, 20.358], [1.61, 8.355, 18.509], [1.118, 2.893, 24.124], [8.323, 4.197, 15.748], [2.869, 5.555, 23.024], [9.863, 9.434, 24.492], [1.049, 5.595, 19.01], [4.482, 5.224, 18.946], [10.079, 7.14, 17.179], [7.889, 3.686, 13.285], [0.422, 4.499, 16.405], [5.816, 1.6, 16.612], [2.387, 9.18, 12.279], [1.652, 5.842, 14.529], [2.852, 5.861, 17.11], [0.701, 8.456, 16.994], [3.455, 4.497, 13.111], [1.62, 4.66, 17.578], [0.01, 1.688, 13.428], [10.347, 9.935, 16.452], [4.895, 2.482, 19.252], [4.453, 3.85, 16.17], [8.04, 10.484, 18.684], [4.561, 5.252, 17.132], [7.816, 6.783, 15.445], [5.964, 6.262, 17.16]]}, "structure_after_r2SCAN": {"cell_angstrom": [10.5, 10.5, 30.0], "elements": "O O O O O O O O O O Si O O Si O Si O Si Si Si O O Si O Si Si O O O O O O O O O Si Si Si Si O O O O Si Si Si Si O O O O O O Si O Si Si Si O Si Si O O O Si O O O O O O O O O Hf O O Hf O O O O Hf Hf O Hf Hf O O O O O O O Hf Hf Hf O O O Hf O O O O Hf O O O O O Hf Hf O O O O Hf O O O Hf Hf O O Hf Hf O O O Hf O Hf O O Hf Hf O Hf O Hf O O O O Ba O O Ba Ba O Al O Al Al O O O O Al Ba O", "tags": "111111010110011001101100110001111110100000001100101011010100010101000000212212122222111121121111122112211112221212222211212122112222211111212211111111111111111111", "positions_angstrom": [[0.731, 7.53, 12.203], [5.678, 5.888, 13.345], [9.444, 10.009, 11.268], [1.286, 0.486, 10.442], [9.922, 5.19, 11.536], [9.309, 6.474, 13.702], [4.453, 9.65, 7.214], [8.6, 1.294, 12.976], [8.537, 1.467, 6.765], [8.649, 7.147, 11.089], [4.632, 5.222, 12.392], [7.376, 3.233, 5.452], [0.946, 4.693, 7.454], [3.665, 3.046, 12.846], [5.698, 0.159, 11.034], [6.876, 3.673, 9.376], [5.668, 2.308, 6.977], [4.056, 2.624, 15.944], [1.46, 2.123, 10.785], [7.638, 4.477, 6.493], [7.528, 4.705, 10.439], [6.983, 2.123, 9.863], [7.037, 1.801, 6.238], [3.736, 7.984, 9.273], [9.381, 3.885, 15.866], [10.352, 10.275, 9.981], [4.227, 7.091, 6.866], [0.634, 2.072, 7.046], [2.06, 8.692, 7.347], [9.404, 9.469, 13.9], [5.068, 3.585, 12.137], [4.277, 6.012, 11.01], [7.24, 9.416, 12.689], [0.268, 2.538, 11.74], [0.735, 0.776, 13.974], [10.15, 5.696, 7.478], [0.068, 10.104, 14.864], [1.544, 3.213, 7.783], [5.978, 0.838, 9.624], [6.539, 0.26, 5.86], [0.088, 8.867, 9.18], [5.784, 6.479, 8.843], [7.687, 3.846, 7.991], [4.573, 2.698, 8.103], [5.804, 9.293, 11.943], [4.916, 7.136, 10.039], [0.469, 8.68, 7.598], [9.09, 5.178, 6.353], [5.894, 8.101, 10.84], [5.279, 3.87, 9.018], [4.614, 9.114, 12.945], [10.352, 9.984, 6.822], [2.822, 2.186, 11.738], [8.628, 10.214, 12.676], [9.738, 0.863, 8.952], [9.832, 6.768, 12.234], [5.798, 6.813, 7.236], [8.863, 5.678, 10.408], [4.536, 1.378, 9.059], [9.944, 0.983, 7.352], [3.575, 8.362, 7.684], [1.138, 8.877, 15.197], [6.461, 5.6, 6.406], [9.855, 3.248, 14.426], [6.073, 9.755, 7.077], [3.852, 2.316, 14.275], [9.519, 5.755, 8.971], [6.605, 8.215, 6.925], [3.15, 3.108, 7.442], [6.627, 10.364, 8.493], [1.504, 2.949, 9.371], [10.481, 7.232, 7.081], [4.198, 1.945, 22.535], [4.198, 8.231, 18.775], [0.695, 8.666, 23.924], [0.693, 9.92, 22.341], [7.527, 8.265, 18.624], [5.944, 6.082, 22.824], [1.6, 3.78, 18.419], [0.698, 7.195, 22.537], [5.944, 4.707, 24.294], [7.691, 9.922, 22.342], [9.445, 6.083, 22.824], [4.197, 3.415, 23.926], [4.153, 10.948, 18.648], [0.772, 4.492, 20.251], [9.21, 1.795, 18.741], [9.453, 5.814, 20.698], [7.694, 7.198, 22.534], [7.73, 5.752, 18.718], [2.368, 3.244, 20.63], [0.698, 4.669, 22.344], [5.95, 8.482, 20.528], [5.954, 0.56, 20.59], [2.482, 7.287, 19.087], [0.733, 9.931, 20.178], [2.561, 1.92, 18.843], [2.447, 2.267, 24.352], [2.444, 4.708, 24.303], [0.663, 1.021, 18.838], [7.843, 4.486, 20.232], [9.44, 2.268, 24.352], [2.447, 7.518, 24.352], [5.931, 5.517, 20.606], [9.56, 8.635, 20.136], [5.936, 7.034, 18.955], [2.848, 2.016, 16.817], [5.944, 9.958, 24.3], [7.695, 1.95, 22.526], [4.195, 7.197, 22.533], [2.497, 0.595, 20.638], [9.442, 0.832, 22.825], [4.011, 4.434, 20.315], [5.944, 7.516, 24.351], [9.445, 7.518, 24.35], [4.201, 9.921, 22.339], [4.192, 4.67, 22.343], [2.444, 0.832, 22.824], [2.375, 8.59, 20.58], [9.637, 3.355, 20.003], [0.694, 1.945, 22.541], [4.224, 9.7, 20.242], [4.196, 8.666, 23.924], [9.351, 0.588, 20.646], [2.445, 9.959, 24.293], [7.695, 3.416, 23.92], [5.864, 1.575, 18.464], [7.279, 2.877, 19.233], [7.695, 4.674, 22.338], [5.95, 2.265, 24.349], [7.694, 8.667, 23.925], [9.443, 4.71, 24.296], [5.947, 0.83, 22.824], [2.447, 5.868, 20.683], [9.33, 2.784, 17.064], [9.242, 7.113, 18.856], [7.642, 9.699, 20.168], [1.21, 8.804, 18.38], [0.695, 3.418, 23.928], [8.011, 4.656, 15.623], [2.446, 6.08, 22.829], [9.44, 9.96, 24.297], [0.642, 6.062, 18.807], [4.076, 5.679, 18.748], [9.715, 7.552, 16.993], [7.558, 3.98, 13.25], [0.139, 4.889, 16.167], [5.456, 2.019, 16.547], [2.308, 9.541, 12.534], [1.413, 6.211, 14.364], [2.478, 6.326, 16.915], [0.364, 8.84, 16.858], [3.152, 4.637, 12.997], [1.254, 5.126, 17.404], [-0.302, 2.025, 13.294], [10.047, 10.346, 16.368], [4.497, 2.935, 19.15], [4.064, 4.247, 16.022], [7.656, 10.946, 18.509], [4.176, 5.687, 16.944], [7.469, 7.257, 15.262], [5.572, 6.708, 16.967]]}, "run_times": ["melt and quench of 2 cells with the learned potential PET-MAD, 64 runs (162 atoms): 2,515 to 5,271 s each on 4 vCPUs (AMD EPYC, Intel Xeon).", "r²SCAN relaxation, 128 runs (162 atoms): 84 to 915 s each on 16 vCPUs (AMD EPYC, Intel Xeon).", "HSE06 single point, 4 runs (162 atoms): 379 to 1,149 s each on 16 vCPUs (AMD EPYC, Intel Xeon)."]}